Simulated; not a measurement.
{"series": "Core levels after adsorption of HBr on the metals, nitrides and oxides that meet in selective deposition", "what_changes": "the surface", "about": "These values are gathered from the members' own records, and the series may have further members that aren't given here. A pair of members is compared in the methods that have both. The methods disagree on it if two put it in opposite orders, each by more than any stated margin, and it's otherwise too close to tell if one is within that margin. Signs are counted likewise. A percentage is null where the mean size is within the margin. Agreement between methods doesn't show that they're right.", "quantities": [{"quantity": "Br 3d5/2 binding energy from the Fermi level, in eV", "methods_and_checks": ["Plane-wave PAW DFT in VASP 6.6.1, as the difference of total energies with and without a core hole, corrected on a surface for the hole's periodic images. Each functional takes the same structure, which r²SCAN+rVV10 in our DFT code relaxed, mostly from a learned potential's proposal. Each element's binding energies are tied to one measured line, so the functionals' agreement on their size shows little, and it's their changes between members that test them. The runs have a frozen core, and on our test molecules r²SCAN's 2p shifts of Al, Si, P and S were on average 6 to 7% larger than all-electron PySCF's, by up to 0.6 eV, and some metals' were off by as large a share or more. A small shift whose initial- and final-state parts nearly cancel can be off by a larger one. A member with unlike atoms of an element gives the sort that its note names. Unless the quantity names an element, that atom can be of another element from one member to the next, as the one that binds comes first. Outside metals each face has its own zero, its vacuum level, so a change of binding energy between faces includes that of their potentials, and spectra wouldn't show it as it stands. Members can differ in their site and coverage, and their own records have the known errors."], "members": [{"member": "bare Ru(0001)", "note": "3d5/2 of Br in HBr, bonded to H, and to Ru of the surface", "r²SCAN": 70.64, "RPBE": 70.61, "PBEsol": 70.53}, {"member": "Ru(0001), with a quarter layer of O in hcp hollows (2×2)", "note": "3d5/2 of Br in HBr, bonded to H, and to Ru of the surface; its own record has a doubt", "r²SCAN": 70.52, "RPBE": 70.54, "PBEsol": 70.44}, {"member": "bare Mo(110)", "note": "3d5/2 of Br in HBr, bonded to H, and to 2 Mo of the surface", "r²SCAN": 71.0, "RPBE": 70.97, "PBEsol": 70.96}, {"member": "bare W(110)", "note": "3d5/2 of Br in HBr, bonded to H, and to 2 W of the surface; its sort is unchecked against measurements", "r²SCAN": 71.02, "RPBE": 71.0, "PBEsol": 70.99}], "agreement": {"margin": 0.1, "all methods": {"on_each_member's_sign": {"agree": 4, "disagree": 0}, "on_each_pair's_order": {"agree": 4, "disagree": 0, "too_close_to_tell": 2}}, "RPBE against r²SCAN": {"on_each_member's_sign": {"agree": 4, "disagree": 0}, "on_each_pair's_order": {"agree": 4, "disagree": 0, "too_close_to_tell": 2}, "mean_difference": -0.015, "mean_absolute_difference_as_percent_of_the_mean_size": 0.0, "mean_absolute_difference_in_changes_between_members_as_percent_of_their_mean_size": 8.6}, "PBEsol against r²SCAN": {"on_each_member's_sign": {"agree": 4, "disagree": 0}, "on_each_pair's_order": {"agree": 4, "disagree": 0, "too_close_to_tell": 2}, "mean_difference": -0.065, "mean_absolute_difference_as_percent_of_the_mean_size": 0.1, "mean_absolute_difference_in_changes_between_members_as_percent_of_their_mean_size": 15.1}}}, {"quantity": "shift from free HBr's Br bonded to H, in eV", "methods_and_checks": ["Plane-wave PAW DFT in VASP 6.6.1, as the difference of total energies with and without a core hole, corrected on a surface for the hole's periodic images. Each functional takes the same structure, which r²SCAN+rVV10 in our DFT code relaxed, mostly from a learned potential's proposal. Each element's binding energies are tied to one measured line, so the functionals' agreement on their size shows little, and it's their changes between members that test them. The runs have a frozen core, and on our test molecules r²SCAN's 2p shifts of Al, Si, P and S were on average 6 to 7% larger than all-electron PySCF's, by up to 0.6 eV, and some metals' were off by as large a share or more. A small shift whose initial- and final-state parts nearly cancel can be off by a larger one. A member with unlike atoms of an element gives the sort that its note names. Unless the quantity names an element, that atom can be of another element from one member to the next, as the one that binds comes first. Outside metals each face has its own zero, its vacuum level, so a change of binding energy between faces includes that of their potentials, and spectra wouldn't show it as it stands. Members can differ in their site and coverage, and their own records have the known errors."], "members": [{"member": "bare Ru(0001)", "note": "3d5/2 of Br in HBr, bonded to H, and to Ru of the surface; counted from free HBr's Br bonded to H", "r²SCAN": -1.67, "RPBE": -1.89, "PBEsol": -1.65}, {"member": "Ru(0001), with a quarter layer of O in hcp hollows (2×2)", "note": "3d5/2 of Br in HBr, bonded to H, and to Ru of the surface; counted from free HBr's Br bonded to H; its own record has a doubt", "r²SCAN": -1.63, "RPBE": -1.8, "PBEsol": -1.62}, {"member": "bare Mo(110)", "note": "3d5/2 of Br in HBr, bonded to H, and to 2 Mo of the surface; counted from free HBr's Br bonded to H", "r²SCAN": -1.72, "RPBE": -1.94, "PBEsol": -1.66}, {"member": "bare W(110)", "note": "3d5/2 of Br in HBr, bonded to H, and to 2 W of the surface; counted from free HBr's Br bonded to H; its sort is unchecked against measurements", "r²SCAN": -1.42, "RPBE": -1.67, "PBEsol": -1.46}, {"member": "hydroxylated monoclinic HfO₂(-111), with 2.3 terminal OH and 2.3 bridging OH per nm²", "note": "3d5/2 of Br in HBr, bonded to H, and to Hf of the surface; counted from free HBr's Br bonded to H; its sort is unchecked against measurements", "r²SCAN": -2.33, "HSE06": -2.29, "PBEsol": -2.38}], "agreement": {"margin": 0.1, "all methods": {"on_each_member's_sign": {"agree": 5, "disagree": 0}, "on_each_pair's_order": {"agree": 7, "disagree": 0, "too_close_to_tell": 3}}, "PBEsol against r²SCAN": {"on_each_member's_sign": {"agree": 5, "disagree": 0}, "on_each_pair's_order": {"agree": 7, "disagree": 0, "too_close_to_tell": 3}, "mean_difference": 0.0, "mean_absolute_difference_as_percent_of_the_mean_size": 2.1, "mean_absolute_difference_in_changes_between_members_as_percent_of_their_mean_size": 14.7}, "RPBE against r²SCAN": {"on_each_member's_sign": {"agree": 4, "disagree": 0}, "on_each_pair's_order": {"agree": 3, "disagree": 0, "too_close_to_tell": 3}, "mean_difference": -0.215, "mean_absolute_difference_as_percent_of_the_mean_size": 13.4, "mean_absolute_difference_in_changes_between_members_as_percent_of_their_mean_size": 25.5}}}, {"quantity": "shift from the substrate's own line, of a surface atom that the species has changed, in eV", "methods_and_checks": ["Plane-wave PAW DFT in VASP 6.6.1, as the difference of total energies with and without a core hole, corrected on a surface for the hole's periodic images. Each functional takes the same structure, which r²SCAN+rVV10 in our DFT code relaxed, mostly from a learned potential's proposal. Each element's binding energies are tied to one measured line, so the functionals' agreement on their size shows little, and it's their changes between members that test them. The runs have a frozen core, and on our test molecules r²SCAN's 2p shifts of Al, Si, P and S were on average 6 to 7% larger than all-electron PySCF's, by up to 0.6 eV, and some metals' were off by as large a share or more. A small shift whose initial- and final-state parts nearly cancel can be off by a larger one. A member with unlike atoms of an element gives the sort that its note names. Unless the quantity names an element, that atom can be of another element from one member to the next, as the one that binds comes first. Outside metals each face has its own zero, its vacuum level, so a change of binding energy between faces includes that of their potentials, and spectra wouldn't show it as it stands. Members can differ in their site and coverage, and their own records have the known errors."], "members": [{"member": "bare Ru(0001)", "note": "3d5/2 of surface Ru bonded to 9 Ru, and to Br of the species", "r²SCAN": -0.29, "RPBE": -0.28, "PBEsol": -0.25}, {"member": "Ru(0001), with a quarter layer of O in hcp hollows (2×2)", "note": "3d5/2 of surface Ru bonded to 9 Ru, and to Br of the species; its own record has a doubt", "r²SCAN": -0.4, "RPBE": -0.37, "PBEsol": -0.34}, {"member": "bare Mo(110)", "note": "3d5/2 of surface Mo bonded to 10 Mo, and to Br of the species", "r²SCAN": -0.17, "RPBE": -0.18, "PBEsol": -0.18}, {"member": "bare W(110)", "note": "4f7/2 of surface W bonded to 10 W, and to Br of the species; its sort is unchecked against measurements", "r²SCAN": -0.17, "RPBE": -0.16, "PBEsol": -0.15}, {"member": "hydroxylated monoclinic HfO₂(-111), with 2.3 terminal OH and 2.3 bridging OH per nm²", "note": "4f7/2 of surface Hf bonded to 6 O, and to Br of the species; its sort is unchecked against measurements", "r²SCAN": 0.2, "HSE06": 0.22, "PBEsol": 0.19}], "agreement": {"margin": 0.1, "all methods": {"on_each_member's_sign": {"agree": 5, "disagree": 0}, "on_each_pair's_order": {"agree": 6, "disagree": 0, "too_close_to_tell": 4}}, "PBEsol against r²SCAN": {"on_each_member's_sign": {"agree": 5, "disagree": 0}, "on_each_pair's_order": {"agree": 6, "disagree": 0, "too_close_to_tell": 4}, "mean_difference": 0.02, "mean_absolute_difference_as_percent_of_the_mean_size": 11.4, "mean_absolute_difference_in_changes_between_members_as_percent_of_their_mean_size": 14.4}, "RPBE against r²SCAN": {"on_each_member's_sign": {"agree": 4, "disagree": 0}, "on_each_pair's_order": {"agree": 3, "disagree": 0, "too_close_to_tell": 3}, "mean_difference": 0.01, "mean_absolute_difference_as_percent_of_the_mean_size": 5.8, "mean_absolute_difference_in_changes_between_members_as_percent_of_their_mean_size": 14.8}}}]}